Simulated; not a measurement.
{"formula": "Bi2NiTiO6", "space_group": "P2_1/c", "property": "orbital make-up of the electronic states", "method": {"name": "r²SCAN+U (U = 2.4 eV on Ni and 1.4 eV on Ti), with Löwdin's projections of the states", "program": "our DFT code", "known_error": "In our tests on eleven compounds of Cr to Ni, VASP's U, which acts on other orbitals than our DFT code's, gave the d states 1 to 9 points more of the valence edge, in one made the lowest empty state another band's, and moved the d states' centre up by up to 0.4 eV and the anion's p down by up to 0.6 in the five where those were compared, while another choice of orbitals often changes a share by 10 to 60% of itself."}, "notes": ["Our DFT code projects the states on free atoms' orbitals, made orthogonal by Löwdin's method, and our own script averages over energy, so counts and shares are approximate.", "A shell's centre is the mean energy of the middle 80% of its filled states, over all its element's atoms, and its marks are the means around their 10% and 90% points. Its count includes its share of the bonds, so a formally empty shell has one too.", "What a shell has below the lowest energy that is counted, as in the 2s bands of N, O and F, is left out, so its count can be short.", "Energies are from the valence-band top, and states are counted down to −12 eV, or −17 for Bi 6s. A shell may have gaps between its marks, so its centre is a mean and needn't be a level. Weight in a distant band can pull a mark far out, and the centre too.", "The U lowers the filled states of the shell that it acts on and raises the empty ones, so these figures depend on its size.", "The shares of the highest filled and the lowest empty state are means over any states that are degenerate with them. Those within 0.3 eV can differ, since a flatter band nearby can outweigh that state.", "The rest of the states lies in shells that aren't named, such as most elements' outer s, or in no orbital, as between the atoms. Most metals' empty p shells aren't projected on, so their neighbours' counts and shares take in part of that weight.", "These states are calculated without spin–orbit coupling, which would split Bi 6p.", "The remaining notes are on the crystal's structure and ground state.", "In our tests on oxides of divalent Mn or Ni, the gap in r²SCAN with a U was mostly too narrow, by up to 1.8 eV.", "With spin–orbit coupling a gap in r²SCAN+U is usually too narrow, so it needn't be nearer the real one than the gap without.", "r²SCAN+U can choose the wrong magnetic order, or give one to a crystal that really has none."], "caution": "The crystal's structure or ground state is in some doubt; see the notes after the results.", "values": {"filled_shells": {"Bi 6s": {"electrons_per_atom": 1.8, "centre_eV": -8.39, "lower_mark_eV": -10.2, "upper_mark_eV": -0.7}, "Bi 6p": {"electrons_per_atom": 1.2, "centre_eV": -4.21, "lower_mark_eV": -5.6, "upper_mark_eV": -2.0}, "Ni 3d": {"electrons_per_atom": 8.2, "centre_eV": -3.01, "lower_mark_eV": -5.5, "upper_mark_eV": -1.2}, "Ti 3d": {"electrons_per_atom": 1.9, "centre_eV": -3.66, "lower_mark_eV": -5.8, "upper_mark_eV": -1.2}, "O 2p": {"electrons_per_atom": 5.0, "centre_eV": -2.96, "lower_mark_eV": -5.4, "upper_mark_eV": -0.9}}, "shares_within_0.3_eV_of_the_valence_band_top_percent": {"O 2p": 74, "Bi 6s": 15, "Ni 3d": 6, "Ti 3d": 3, "Bi 6p": 1, "the rest": 2}, "shares_within_0.3_eV_of_the_conduction_band_bottom_percent": {"Ti 3d": 68, "Bi 6p": 16, "O 2p": 8, "Ni 3d": 5, "the rest": 3}, "shares_of_the_highest_filled_state_percent": {"O 2p": 76, "Bi 6s": 16, "Ti 3d": 3, "Ni 3d": 3, "Bi 6p": 1, "the rest": 2}, "shares_of_the_lowest_empty_state_percent": {"Ti 3d": 65, "Bi 6p": 26, "O 2p": 4, "the rest": 4}}, "structure": {"cell": {"a": 5.427, "b": 5.673, "c": 9.455, "beta": 124.51}, "sites": [["Bi", "4e", 0.2405, 0.0498, 0.7491], ["Ni", "2a", 0, 0, 0], ["Ti", "2d", 0.5, 0, 0.5], ["O", "4e", 0.1563, 0.1886, 0.4551], ["O", "4e", 0.2675, 0.7074, 0.4515], ["O", "4e", 0.3542, 0.0294, 0.2558]], "relaxed_in": "r²SCAN+U (U = 2.4 eV on Ni and 1.4 eV on Ti)", "starting_structure": "a calculated one from the Alexandria database"}, "ground_state": {"method": "r²SCAN+U", "program": "our DFT code", "energy_above_hull_meV_per_atom": 37, "magnetic_order": "antiferromagnetic"}, "notes_on_the_results": {"notes": ["The remaining notes are on the crystal's structure and ground state.", "The ground state's band edges weren't searched for again with spin–orbit coupling, so its gap with that may be too wide."]}, "run_times": {"this_property": ["Our DFT code, r²SCAN+U single point with density of states (40 atoms, 45 k-points, 490-point k-mesh for the density of states, spin-polarised): 2.6 min on 16 vCPUs (AMD EPYC)."]}}